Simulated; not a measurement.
{"material": "amorphous SiO₂/largely crystalline HfO₂ with an oxide layer of 50% Nd and 50% U, at 3.6×10¹⁴ cations/cm²", "family": "thinner and thicker dipole layers between amorphous silica and largely crystalline hafnia", "design": {"dopant": "U", "codopant": "Nd", "share": 50, "cations": 4}, "added_cations_1e14_per_cm2": {"Nd": 1.81, "U": 1.81}, "method": "Learned potentials made this structure. NEP89 quenched the two films, and PET-MAD relaxed them, and then, with every mass set to 25 u, melted the middle of the stack at 5000 K, held it at 3200 K for 4.5 ps, cooled it to 1400 K in 9 ps and then to 100 K, and relaxed it. r²SCAN in our DFT code at 500 eV (PAW, Γ point, dipole correction) then relaxed it for up to 12 steps, towards 0.12 eV/Å. Atoms tagged 0 stayed where the potentials put them, and those tagged 2 moved as one body. The undoped stacks' and crystalline oxides' values were calculated beforehand in our DFT code, with the same PAW files. A threshold shift is the vacuum step of a blank, which is the same stack with a layer of HfO₂, less this stack's. The learned potential is poor for open 4f shells, so it melted La in place of Nd, and only the DFT relaxation tells the two apart. There Nd is trivalent, with its 4f electrons held in the core, so their levels are left out of the gap. The blank's layer has as many cations as this one. What HSE06 adds to the blank is taken from a blank with eight. No cell was tested for whether bonds still join the silica to the hafnia.", "check_against_measurements": "At this dose the method failed its check. With La, Al and Y, mean shifts from the blank were 0.165 V off, where predicting no shift gives 0.166, though the three came out in the measured order. From the stack with no layer, which wasn't the check's zero, they were 0.05 V off. The measured values were interpolated or scaled from other doses, and the other elements and quantities are unchecked at this one. No measured shift was compared for Nd. No measured shift was compared for U.", "limits": "There is no silicon channel, gate metal or fixed charge, and the layer was put at the interface by hand. The potentials have no explicit long-range electrostatics. PET-MAD's energies favour large dipoles more than r²SCAN's do, so it probably exaggerates differences between layers. The slab's free faces can set its gap. The melt's height is fixed by an assumed volume for each oxide, which the added thickness mostly repeats.", "note": "This is one small glass. Its step scatters from glass to glass by 0.6 to 1.2 V, depending on the layer, so only the mean of many is a prediction. A state's shares are as our DFT code divides it among the atoms, and another division would give other shares.", "caution": "Some of these results are doubtful; see the notes after them.", "zero_of_the_shifts": "The blank only adds HfO₂ to HfO₂, which should shift nothing, yet its vacuum step lies 0.21 ± 0.05 V from that of the stack with no layer, for an unknown cause. So the zero of these shifts is unsure by about that much, and those from the blank were mostly more negative than the measured ones.", "threshold_shift_of_all_cells_V": {"mean": -0.228, "standard_error": 0.063, "cells": 125, "mean_from_the_stack_with_no_layer": -0.016}, "r2SCAN": {"vacuum_step_hafnia_less_silica_eV": -1.387, "slab_gap_eV": 1.896, "highest_filled_state_shares": {"O": 0.94, "Si": 0.03, "Hf": 0.01, "Nd": 0.02, "U": 0.01}, "lowest_empty_state_shares": {"O": 0.09, "Si": 0.0, "Hf": 0.0, "Nd": 0.0, "U": 0.91}, "threshold_shift_V": -0.001, "largest_force_left_eV_per_angstrom": 0.085, "dopants": {"Nd": {"effective_coordination_number": 5.14, "oxygen_bond_angstrom": 2.366, "share_of_its_oxygens_on_Si": 0.6, "share_of_its_oxygens_on_Hf": 0.4}, "U": {"effective_coordination_number": 3.6, "oxygen_bond_angstrom": 1.95, "share_of_its_oxygens_on_Si": 0.38, "share_of_its_oxygens_on_Hf": 0.12}}, "Si_O_Si_bridges": 40, "oxygens_on_one_Si": 16, "O_O_bonds": 0}, "structure_from_the_learned_potentials": {"cell_angstrom": [10.5, 10.5, 28.0], "elements": "O O Si O Si O O O O O Si Si O O O O O O O Si O O Si O O O O O Si O O O O Si O Si O Si O O Si O O O Si O O O Si O Si Si Si Si Si O O O O O O O O O Si Si Si Si O Si O Si O O O Hf O O O O O O O Hf Hf O O O O O Hf Hf O O O O O O Hf Hf O O Hf O Hf O O Hf Hf O Hf Hf O O Hf O Hf O O Hf O O O O O O Hf O Hf O O Hf O O O Hf O Hf Hf O O Hf Hf O O O O O Nd U O O O O O U Nd", "tags": "1110110010000111110001001100101010111010100110110100000000110000011111112122121211122221112122111121111112211221122212222121222211221112112221121111111111111", "positions_angstrom": [[4.415, 2.549, 11.396], [10.082, 3.861, 8.964], [1.316, 0.69, 9.134], [2.556, 7.418, 8.548], [2.56, 0.914, 14.345], [9.578, 8.782, 14.44], [2.048, 0.667, 7.721], [3.734, 3.728, 5.788], [1.327, 9.653, 9.637], [0.396, 8.59, 7.504], [4.088, 7.032, 8.198], [5.14, 9.681, 6.669], [4.251, 5.845, 7.111], [3.125, 4.188, 13.521], [6.974, 3.66, 12.326], [2.724, 1.43, 12.792], [0.571, 7.272, 10.02], [2.94, 6.66, 11.386], [7.866, 5.01, 7.399], [4.957, 4.532, 6.472], [5.914, 10.472, 7.871], [8.197, 10.222, 9.57], [1.022, 4.642, 8.362], [4.654, 8.32, 7.408], [3.63, 1.803, 15.291], [6.013, 8.866, 9.76], [7.579, 8.41, 7.699], [7.849, 2.363, 8.138], [8.054, 0.541, 10.996], [9.134, 9.117, 5.627], [9.55, 1.022, 17.736], [1.551, 3.405, 7.45], [7.055, 4.384, 9.767], [1.189, 8.236, 8.852], [8.84, 0.439, 12.387], [1.471, 6.155, 10.867], [0.643, 5.724, 12.141], [7.139, 3.821, 8.218], [6.515, 0.15, 11.468], [9.204, 5.132, 5.256], [3.322, 1.326, 11.301], [6.347, 9.361, 5.594], [3.873, 10.435, 5.996], [1.83, 5.047, 9.67], [8.859, 8.664, 15.835], [7.524, 7.031, 5.512], [0.517, 10.142, 19.229], [2.152, 1.573, 10.207], [2.306, 0.413, 6.138], [5.03, 8.152, 11.886], [7.704, 5.474, 5.85], [7.001, 9.549, 8.694], [0.225, 5.644, 5.643], [2.143, 3.384, 5.908], [7.676, 8.526, 6.074], [5.615, 3.677, 7.689], [6.231, 4.824, 5.444], [2.024, 1.841, 5.404], [4.812, 6.631, 9.563], [7.986, 6.058, 11.759], [0.423, 7.21, 5.187], [0.58, 5.734, 7.237], [1.295, 9.807, 5.472], [1.266, 4.502, 5.079], [0.193, 8.676, 5.912], [6.969, 4.945, 11.297], [5.39, 9.54, 11.078], [9.259, 2.449, 9.116], [10.336, 1.269, 8.866], [0.238, 2.107, 17.827], [5.386, 5.461, 11.714], [4.528, 6.752, 11.164], [9.181, 6.777, 21.087], [2.93, 10.011, 16.976], [7.432, 9.53, 22.86], [5.684, 8.241, 22.48], [3.982, 0.205, 19.216], [2.186, 4.258, 20.897], [5.647, 2.524, 17.189], [3.935, 1.847, 22.919], [7.344, 5.36, 19.27], [2.24, 5.072, 17.159], [5.502, 7.955, 17.118], [9.188, 2.999, 22.485], [0.433, 0.414, 21.386], [5.689, 4.249, 20.9], [0.437, 1.848, 22.914], [1.86, 7.563, 18.038], [10.237, 3.461, 17.046], [3.892, 2.882, 18.858], [9.182, 8.242, 22.479], [9.13, 9.642, 18.615], [3.929, 9.532, 22.854], [7.433, 7.09, 22.907], [5.503, 0.029, 17.018], [7.847, 7.374, 15.716], [3.826, 5.329, 19.292], [9.017, 5.747, 17.462], [7.433, 5.658, 21.38], [7.339, 1.35, 17.207], [7.363, 0.214, 19.14], [4.023, 10.402, 10.96], [5.713, 9.303, 18.738], [1.855, 2.067, 17.544], [4.17, 9.089, 15.74], [3.93, 7.092, 22.906], [3.933, 4.287, 22.852], [2.148, 3.935, 18.852], [2.35, 9.316, 18.824], [0.429, 9.533, 22.851], [3.932, 5.661, 21.38], [7.181, 6.66, 17.49], [0.312, 2.785, 19.329], [7.437, 1.845, 22.921], [3.934, 0.414, 21.392], [0.435, 4.288, 22.848], [3.798, 6.614, 17.65], [5.687, 9.5, 20.902], [2.184, 6.78, 21.082], [5.688, 2.996, 22.487], [2.186, 1.528, 21.098], [6.415, 1.589, 13.73], [5.683, 6.774, 21.09], [7.503, 8.174, 18.791], [2.181, 9.504, 20.896], [9.186, 4.253, 20.897], [2.186, 2.999, 22.483], [5.686, 1.524, 21.105], [3.917, 1.445, 17.353], [3.195, 9.916, 14.262], [9.184, 1.528, 21.101], [7.435, 0.411, 21.393], [0.472, 5.399, 19.176], [0.294, 5.916, 15.276], [4.056, 8.111, 19.094], [2.182, 8.244, 22.476], [3.386, 7.365, 15.807], [5.715, 3.931, 18.733], [0.432, 5.663, 21.375], [7.438, 4.286, 22.855], [9.177, 9.503, 20.9], [9.163, 4.234, 18.797], [0.445, 6.376, 17.172], [0.434, 7.092, 22.902], [9.901, 8.303, 17.152], [7.622, 2.92, 18.577], [8.146, 2.161, 15.625], [9.678, 3.357, 13.58], [1.234, 3.752, 14.945], [8.201, 2.198, 13.591], [5.634, 4.174, 14.693], [1.115, 1.394, 14.807], [8.534, 2.074, 10.557], [5.556, 5.4, 17.363], [8.091, 9.888, 16.62], [4.858, 3.4, 13.254], [9.51, 6.71, 13.37]]}, "structure_after_r2SCAN": {"cell_angstrom": [10.5, 10.5, 28.0], "elements": "O O Si O Si O O O O O Si Si O O O O O O O Si O O Si O O O O O Si O O O O Si O Si O Si O O Si O O O Si O O O Si O Si Si Si Si Si O O O O O O O O O Si Si Si Si O Si O Si O O O Hf O O O O O O O Hf Hf O O O O O Hf Hf O O O O O O Hf Hf O O Hf O Hf O O Hf Hf O Hf Hf O O Hf O Hf O O Hf O O O O O O Hf O Hf O O Hf O O O Hf O Hf Hf O O Hf Hf O O O O O Nd U O O O O O U Nd", "tags": "1110110010000111110001001100101010111010100110110100000000110000011111112122121211122221112122111121111112211221122212222121222211221112112221121111111111111", "positions_angstrom": [[4.328, 2.568, 11.159], [10.087, 3.858, 8.972], [1.272, 0.668, 9.115], [2.556, 7.418, 8.548], [2.585, 0.556, 14.192], [9.441, 8.257, 14.438], [2.048, 0.667, 7.721], [3.734, 3.728, 5.788], [1.292, 9.643, 9.64], [0.396, 8.59, 7.504], [4.088, 7.032, 8.198], [5.14, 9.681, 6.669], [4.251, 5.845, 7.111], [2.884, 3.857, 13.57], [6.848, 3.572, 12.298], [3.149, 1.188, 12.758], [0.559, 7.245, 9.986], [2.894, 6.654, 11.399], [7.866, 5.01, 7.399], [4.957, 4.532, 6.472], [5.914, 10.472, 7.871], [8.192, 10.225, 9.567], [1.022, 4.642, 8.362], [4.654, 8.32, 7.408], [3.427, 1.411, 15.342], [6.072, 8.785, 9.747], [7.579, 8.41, 7.699], [7.849, 2.363, 8.138], [8.004, 0.553, 10.97], [9.134, 9.117, 5.627], [9.342, 0.425, 17.688], [1.551, 3.405, 7.45], [7.019, 4.36, 9.768], [1.189, 8.236, 8.852], [8.688, 0.446, 12.422], [1.444, 6.13, 10.83], [0.603, 5.589, 12.039], [7.139, 3.821, 8.218], [6.434, 0.184, 11.372], [9.204, 5.132, 5.256], [3.36, 1.244, 11.147], [6.347, 9.361, 5.594], [3.873, 10.435, 5.996], [1.865, 5.039, 9.645], [8.671, 8.1, 15.8], [7.524, 7.031, 5.512], [0.32, 9.546, 19.17], [2.045, 1.529, 10.257], [2.306, 0.413, 6.138], [4.988, 8.154, 11.846], [7.704, 5.474, 5.85], [7.001, 9.549, 8.694], [0.225, 5.644, 5.643], [2.143, 3.384, 5.908], [7.676, 8.526, 6.074], [5.615, 3.677, 7.689], [6.231, 4.824, 5.444], [2.024, 1.841, 5.404], [4.79, 6.614, 9.57], [7.906, 5.956, 11.801], [0.423, 7.21, 5.187], [0.58, 5.734, 7.237], [1.295, 9.807, 5.472], [1.266, 4.502, 5.079], [0.193, 8.676, 5.912], [6.878, 4.891, 11.292], [5.372, 9.509, 10.99], [9.258, 2.448, 9.106], [10.306, 1.254, 8.816], [0.03, 1.507, 17.791], [5.295, 5.416, 11.716], [4.476, 6.74, 11.157], [8.978, 6.145, 21.026], [2.731, 9.428, 16.914], [7.228, 8.897, 22.799], [5.481, 7.608, 22.42], [3.782, -0.409, 19.16], [1.983, 3.625, 20.836], [5.462, 1.937, 17.16], [3.732, 1.215, 22.858], [7.14, 4.759, 19.207], [2.05, 4.462, 17.091], [5.308, 7.376, 17.045], [8.984, 2.366, 22.424], [0.23, -0.219, 21.325], [5.486, 3.616, 20.839], [0.234, 1.215, 22.853], [1.676, 6.972, 17.972], [10.036, 2.86, 17.0], [3.683, 2.28, 18.809], [8.979, 7.609, 22.418], [8.928, 9.047, 18.579], [3.726, 8.899, 22.794], [7.23, 6.457, 22.846], [5.297, -0.555, 16.943], [7.682, 6.797, 15.657], [3.616, 4.728, 19.216], [8.816, 5.154, 17.411], [7.23, 5.026, 21.32], [7.141, 0.758, 17.164], [7.151, -0.384, 19.079], [4.019, 10.345, 10.664], [5.507, 8.703, 18.676], [1.632, 1.465, 17.453], [3.981, 8.544, 15.668], [3.727, 6.459, 22.846], [3.73, 3.654, 22.791], [1.952, 3.339, 18.8], [2.155, 8.72, 18.756], [0.226, 8.9, 22.79], [3.728, 5.028, 21.32], [6.988, 6.08, 17.422], [0.111, 2.182, 19.284], [7.234, 1.213, 22.86], [3.731, -0.219, 21.332], [0.232, 3.656, 22.787], [3.609, 6.031, 17.559], [5.484, 8.867, 20.841], [1.981, 6.147, 21.022], [5.484, 2.363, 22.426], [1.983, 0.895, 21.037], [6.174, 1.524, 13.643], [5.48, 6.141, 21.029], [7.299, 7.574, 18.735], [1.978, 8.871, 20.836], [8.982, 3.62, 20.836], [1.983, 2.367, 22.422], [5.483, 0.892, 21.044], [3.72, 0.87, 17.31], [3.16, 9.535, 14.182], [8.981, 0.896, 21.04], [7.232, -0.222, 21.333], [0.276, 4.796, 19.117], [0.179, 5.371, 15.272], [3.859, 7.506, 19.021], [1.979, 7.611, 22.415], [3.196, 6.818, 15.724], [5.512, 3.345, 18.676], [0.229, 5.03, 21.314], [7.235, 3.653, 22.794], [8.974, 8.87, 20.839], [8.956, 3.637, 18.742], [0.243, 5.811, 17.149], [0.231, 6.46, 22.842], [9.693, 7.719, 17.13], [7.432, 2.324, 18.526], [7.951, 1.61, 15.58], [9.46, 3.254, 13.778], [1.14, 3.214, 15.055], [7.956, 2.128, 13.625], [5.435, 4.003, 14.564], [1.071, 1.009, 14.357], [8.548, 2.068, 10.556], [5.365, 4.814, 17.308], [7.88, 9.303, 16.58], [4.659, 3.298, 13.087], [9.486, 6.208, 13.419]]}, "notes_on_the_results": {"known_limit": "Where our DFT code holds a lanthanide's 4f shell in the core, it uses pslibrary's PAW files with an added f projector. That projector was set by agreement with VASP, so a repeat in VASP isn't wholly independent. "}, "run_times": ["melt and quench of 2 cells with the learned potential PET-MAD, 64 runs (157 atoms): 1,991 to 5,179 s each on 4 vCPUs (AMD EPYC, Intel Xeon).", "r²SCAN relaxation in our DFT code, 126 runs (157 atoms): 367 to 2,082 s each on 16 vCPUs (AMD EPYC, Intel Xeon).", "HSE06 single point in our DFT code, 4 runs (157 atoms): 545 to 947 s each on 16 vCPUs (AMD EPYC)."]}